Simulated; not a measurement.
{"formula": "Al7BN8", "space_group": "Cm", "property": "core-level binding energy in X-ray photoemission", "of": {"line": "B 1s"}, "method": {"name": "HSE06 without the valence electrons' spin–orbit coupling, with a core electron taken out of one atom in a supercell of 64 atoms, and the valence electrons relaxed (ΔSCF)", "program": "dft", "known_error": "In our tests without moments, this calculation in HSE06 missed 25 measured lines of B to Ti by 0.45 eV on average, mostly on the low side."}, "notes": ["The hole leaves the supercell charged. The DFT code adds 0.56 eV for its periodic images, with the electrons' permittivity of 4.3 to 4.4 that it gives in r²SCAN.", "Counted from the valence band's top, an energy tells as much of that top as of the atom's charge, and a spectrum that is counted from the Fermi level would lie higher.", "The energies are the calculation's own, with no measured line to set their scale. In the supercell, the DFT code's search for a lower state of the electrons was off. Satellites, vibrations and surfaces are left out.", "The remaining notes are on the crystal's structure and ground state.", "The gap in r²SCAN is typically 20 to 30% too narrow, by our tests."], "values": {"binding_energy_from_the_valence_band_top_eV": 188.66, "counted_from": "the valence band's top"}, "structure": {"cell": {"a": 9.765, "b": 6.091, "c": 7.182, "beta": 132.7}, "sites": [["Al", "2a", 0, 0, 0], ["Al", "2a", 0.0951, 0, 0.6771], ["Al", "2a", 0.5158, 0, 0.004], ["Al", "4b", 0.2637, 0.2519, 0.5113], ["Al", "4b", 0.3422, 0.2446, 0.1726], ["B", "2a", 0.5887, 0, 0.6741], ["N", "2a", 0.3235, 0, 0.0039], ["N", "2a", 0.4203, 0, 0.6709], ["N", "2a", 0.7938, 0, 0.9766], ["N", "2a", 0.9055, 0, 0.6749], ["N", "4b", 0.0727, 0.2707, 0.5221], ["N", "4b", 0.1504, 0.2458, 0.1743]], "relaxed_in": "r²SCAN", "starting_structure": "an ordered model of a disordered alloy, made by putting other elements into a structure from the Materials Project or the Crystallography Open Database and relaxing it with the learned potential PET-OMat"}, "ground_state": {"method": "r²SCAN", "program": "dft", "energy_above_hull_meV_per_atom": 136, "magnetic_order": "none"}, "notes_on_the_results": {"notes": ["The same calculation in plain r²SCAN gives 189.59 eV. Part of that difference is the core's own, and alike in all of the element's crystals."]}, "run_times": {"this_property": ["HSE06 single point (16 atoms, 32 k-points): 11 s on 16 vCPUs (AMD EPYC).", "r²SCAN DFPT permittivity and Born charges with their ground state (16 atoms, 4×4×4 k-mesh, 4×4×4 k-mesh for the density and further k-points of its own for the field's response): 9 s on 16 vCPUs (AMD EPYC).", "pydefect, image-charge correction: 1 s on 4 vCPUs (AMD EPYC).", "HSE06 ΔSCF core-level binding energy from a ground state and a spin-polarised core-hole run (64 atoms, 8 k-points): 6.0 min on 16 vCPUs (AMD EPYC).", "r²SCAN single point (16 atoms, 32 k-points): 5 s on 4 vCPUs (AMD EPYC).", "r²SCAN ΔSCF core-level binding energy from a ground state and a spin-polarised core-hole run (64 atoms, 8 k-points): 30 s on 16 vCPUs (AMD EPYC).", "Together these used 1.8 vCPU-hours."]}}